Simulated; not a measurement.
{"formula": "ThIrBi", "space_group": "F-43m", "property": "relaxed structure and formation energy", "method": {"name": "r²SCAN+rVV10", "program": "our DFT code"}, "notes": ["A learned potential took the relaxation's first steps, and DFT finished it. No distortion of lower symmetry was looked for, except any that an order of spins or orbitals brings, so the crystal may be unstable against one.", "The values with spin–orbit coupling rest on a further run, with no atom moved. All the others leave it out. In our tests on ThN and ThTe, the coupling raised the formation energy by 0.01 eV per atom in our DFT code, but by 0.06 and 0.03 in VASP.", "The hull is built from a list of measured and predicted phases of these elements, in the same method. Most of those were relaxed by a learned potential and then loosely by DFT, which in a few left the potential's cell as it was.", "In our tests the cohesive energies of 22 transition metals missed by 0.4 eV per atom on average, and a compound carries its elements' errors in proportion.", "In our tests the cohesive energies of Th to Cm missed by up to 1 eV per atom.", "Without spin–orbit coupling, which lowers free atoms of Tl, Pb, Bi and Po, the cohesive energy is too high.", "The formation energy is relative to fcc Th, fcc Ir and rhombohedral Bi.", "Our list of phases has no other structure of this formula, so none was compared.", "Thorium has no stable isotope, so this crystal is radioactive."], "caution": "Some of these results are doubtful; see the notes after them.", "values": {"formation_energy_eV_per_atom": -0.838, "energy_above_hull_meV_per_atom": 0, "cohesive_energy_eV_per_atom": 6.34, "band_gap_eV": 0.0, "states_at_fermi_level_per_eV_per_atom": 0.008, "unenhanced_sommerfeld_coefficient_mJ_per_K2_per_mol_of_atoms": 0.018, "density_g_per_cm3": 13.37, "volume_Å3_per_atom": 26.21, "magnetic_order": "none", "formation_energy_with_spin_orbit_eV_per_atom": -0.802, "band_gap_with_spin_orbit_eV": 0.0, "states_at_fermi_level_with_spin_orbit_per_eV_per_atom": 0.0, "dimensions_of_bonding": 3, "is_polar": false, "nearest_neighbours_Å": {"Ir–Bi": 2.94, "Th–Ir": 2.94}, "neighbours": {"Th": "4 Ir at 2.94 Å and 6 Bi at 3.40 Å", "Ir": "4 Bi at 2.94 Å and 4 Th at 2.94 Å", "Bi": "4 Ir at 2.94 Å and 6 Th at 3.40 Å"}, "lowest_mixture_of_other_formulas": [{"formula": "Th3Ir3Bi4", "space_group": "I-43d", "share_of_atoms": 0.833, "formation_energy_eV_per_atom": -0.723, "structure_is_by_analogy": true}, {"formula": "ThIr", "space_group": "Cmcm", "share_of_atoms": 0.167, "formation_energy_eV_per_atom": -1.051, "structure_is_from": "the Materials Project"}], "energy_above_that_mixture_meV_per_atom": -60}, "structure": {"cell": {"a": 6.801}, "sites": [["Th", "4a", 0, 0, 0], ["Ir", "4c", 0.25, 0.25, 0.25], ["Bi", "4b", 0.5, 0.5, 0.5]], "relaxed_in": "r²SCAN+rVV10", "before_relaxation": {"source": "a calculated one, made by putting other elements into a structure from the Materials Project or the Crystallography Open Database and relaxing it with the learned potential PET-OMat", "space_group": "F-43m", "cell": {"a": 6.856}, "sites": [["Th", "4a", 0, 0, 0], ["Ir", "4c", 0.25, 0.25, 0.25], ["Bi", "4b", 0.5, 0.5, 0.5]]}}, "notes_on_the_results": {"notes": ["The states at the Fermi level are averaged over about 0.1 eV. The mesh of k-points doesn't resolve so few, so they and the Sommerfeld coefficient are only rough.", "The relaxed crystal is itself among the listed phases, one from Alexandria.", "No lower state came from starting with parallel spins.", "Any gap is under 0.05 eV, as the valence and conduction bands touch or nearly do.", "With spin–orbit coupling it has no gap, as the valence and conduction bands touch. Without it there is none, as they touch.", "Its bands, in r²SCAN+rVV10, touch or overlap only slightly, and that functional can close a real gap."], "on_the_method": {"known_error": "On compounds with a large volume per atom in our tests, it missed measured formation enthalpies by 0.06 eV per atom and volumes by 1.7% on average. Its competing phases and elements may have used any of our builds. Put on one zero, their energies agreed within 0.13 meV per atom in nine of ten, but about one magnetic run in fifty ended in another state."}}, "run_times": {"relaxation_and_ground_state": ["The learned potential PET-MAD, first guess at the structure, which DFT may not use (3 atoms): 10 s on 4 vCPUs (Intel Xeon).", "Our DFT code, r²SCAN+rVV10 single point, 4 runs (3 atoms): from 3 s (432 k-points, spin-polarised, light settings) to 10 s (5×5×5 k-mesh, spin-polarised) on 4 vCPUs, summing to 23 s.", "Our DFT code, r²SCAN+rVV10 relaxation, 2 runs (3 atoms): 15 s (8×8×8 k-mesh, 4 steps) and 15 s (14×14×14 k-mesh, 2 steps) on 4 vCPUs (Intel Xeon).", "Our DFT code, r²SCAN+rVV10 single point with band energies, 3 runs (3 atoms, 8×8×8 k-mesh): from 7 s (bands at 19 k-points) to 13 s (bands at 298 k-points) on 4 vCPUs (Intel Xeon), summing to 29 s.", "Our DFT code, r²SCAN+rVV10 single point with density of states (3 atoms, 12×12×12 k-mesh): 18 s on 4 vCPUs (Intel Xeon).", "Our DFT code, r²SCAN+rVV10+SOC single point with density of states (3 atoms, 12×12×12 k-mesh): 25 s on 16 vCPUs (Intel Xeon).", "Our DFT code, r²SCAN+rVV10+SOC single point with band energies (3 atoms, 12×12×12 k-mesh, bands at 7 k-points): 10 s on 16 vCPUs (Intel Xeon).", "Together these used 17 vCPU-minutes."]}}